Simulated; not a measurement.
{"what": "Decomposition of AlH2(acac) in the gas", "formula": "AlC5H9O2", "abbreviations": {"acac": "acetylacetonate, C5H7O2"}, "about": "The first step by which one uncharged molecule falls into two, in the gas, which competes with atomic layer deposition. Routes of several steps, chains of radicals, reactions between molecules and those on surfaces weren't searched, and any of them can be far faster. The molecule is a precursor, a co-reactant or a possible by-product of a cycle that deposits a conductor, and may never have been made. Formulas show which atoms are joined, and no multiple bonds.", "method": {"program": "The DFT code, in Gaussian basis sets, with all electrons and scalar relativity (X2C), but for the values that are marked as in plane waves.", "search": "The learned potential OrbMol-v2 searched each species' shapes, conformers and spins. It also ranked the breaking of every bond outside a ring, and the usual eliminations, in which an atom or group moves through a ring of up to six to another that then leaves. It sought the saddles of up to six with low products. DFT followed the loss of each ligand from a metal, and what the potential found likeliest of the rest. Retro-ene steps, those that break two bonds of a ring, and most within one alkyl group weren't searched.", "structures": "The lowest few forms of each low spin, and the saddles, were relaxed in PBE0-D3(BJ), which also gave the harmonic vibrations. That used x2c-TZVPPall on C and H, and the energies' basis on other atoms.", "energies": "Single points on those structures, each with a search for lower electronic states, in x2c-TZVPPall (quadruple zeta from K on) with added diffuse functions, and with no counterpoise correction. Open shells are unrestricted, and so is a singlet where that lowers it. Each species has the spin that is lowest in ωB97M-V, which is the main method, and a saddle has the molecule's. ωB97M(2) is a double hybrid, which can fail badly for a partly filled d shell.", "CCSD(T)": "On restricted Hartree–Fock orbitals, in x2c-TZVPPall, plus MP2's change on going to x2c-QZVPPall with added diffuse functions. Hf to Hg instead have cc-pwCVTZ-PP and cc-pwCVQZ-PP, with core potentials. The valence is correlated, with any shells just under it. It isn't extrapolated to a complete basis.", "plane_waves": "Four functionals that are used on metals' surfaces are shown for comparison, and enter no rate. They are PAW single points on the same structures and spins, with 10 Å or more between periodic images, and cutoffs centred on 510 or 570 eV. RPBE has no dispersion, and optB88-vdW is close kin to rev-vdW-DF2, so their agreement shows little.", "thermal_terms": "An ideal gas of rigid rotors with unscaled harmonic vibrations, in one conformer. The entropy of modes under about 100 cm⁻¹ is damped by Grimme's formula. All the methods share these terms, and the spin–orbit shift.", "charges_and_bond_orders": "Intrinsic charges come from the DFT code's own form of intrinsic atomic orbitals, and bond orders are Wiberg–Mayer indices in similar orbitals.", "rates": "A channel with a saddle has transition-state theory's rate, with no tunnelling. One without is a rough ceiling, as no path was calculated: the equilibrium constant, times the rate at which its products would rejoin at every collision of hard spheres 5 Å across. That ceiling and kT/h cap every channel. A barrier to rejoining, a change of spin or the need to line up can make the real rate lower by powers of ten. Each is then slowed to 100 Pa of N2 by Lindemann and Hinshelwood's formula, with strong collisions and harmonic states. They're forward rates alone, and an error of 10 kJ/mol changes one 8-fold at 300 °C. The shared entropies' error can be tenfold too, and isn't in the spread."}, "check_against_measurements": "A check on 9 measured activation energies (of β-hydride elimination from alkyls of B, Al and Ga, and of the decay of SiH4, Si2H6 and GeH4) missed its marks, as only 5 gave a saddle in PBE0. With ωB97M-V added for such saddles, 9 of the same cases give one, and ωB97M-V is off by a mean of 10 kJ/mol (6.3%), and most on Si2H6, whose saddle lies under its products. Its changes between like molecules are 83% off, and too few are clear for a verdict. On 36 measured main-group bond enthalpies (nearly all to H, halogens or alkyls, and none of them to Ga or In), ωB97M-V is off by a mean of 10 kJ/mol (3.1%), and passes the marks that were set beforehand. Against 5 measured rates of silanes' and aluminium alkyls' eliminations at high pressure, the rates were off by a mean factor of 18.1 in ωB97M-V, 19.8 in PBE0-D3(BJ) and 86.0 in r²SCAN-D4. As free-energy barriers, in ωB97M-V, 8 differences between them of over 0.2 eV (0.68 on average) were 29% off, and 100% had the right sign. So ωB97M-V missed our pass mark (tenfold, with differences under 50% off and 85% right in sign). No transition metal's rate was checked, nor the slowing at low pressure.", "searched": {"starts_of_the_molecule": 28, "channels_ranked_by_the_learned_potential": 10, "saddles_sought": 3, "saddles_that_it_found": 3}, "channels": [{"reaction": "AlH2(acac) → AlH(CH3C(O)CHC(CH2)O) + H2", "how": "H moves from C to H through a ring of 6 atoms, and the bond between that H and Al breaks", "products_less_the_molecule": {"enthalpy_at_298_K_kJ_per_mol": {"ωB97M-V": 116.4, "PBE0-D3(BJ)": 126.0, "r²SCAN-D4": 122.3, "ωB97M(2)": 115.3, "CCSD(T)": 101.6}, "agreement": "They agree on its sign, and span 24 kJ/mol, or 21% of ωB97M-V's.", "the_same_in_plane_waves": {"rev-vdW-DF2": 106.3, "r²SCAN+rVV10": 122.4, "optB88-vdW": 106.0, "RPBE": 105.7}, "PBE0-D3(BJ)_entropy_at_298_K_and_1_bar_J_per_mol_K": 110}, "saddle": {"notes": "It's the lowest of 16 tries with the learned potential, refined in PBE0-D3(BJ). Only the potential's own saddle, which lies close by, was followed downhill to both sides.", "over_the_molecule": {"enthalpy_at_298_K_kJ_per_mol": {"ωB97M-V": 196.6, "PBE0-D3(BJ)": 184.9, "r²SCAN-D4": 179.5, "ωB97M(2)": 199.4, "CCSD(T)": 193.2}, "agreement": "They agree on its sign, and span 20 kJ/mol, or 10% of ωB97M-V's.", "the_same_in_plane_waves": {"rev-vdW-DF2": 171.8, "r²SCAN+rVV10": 179.0, "optB88-vdW": 177.2, "RPBE": 184.3}, "PBE0-D3(BJ)_entropy_at_298_K_and_1_bar_J_per_mol_K": -17}, "in_PBE0-D3(BJ)": {"imaginary_wavenumber_cm⁻¹": 1003, "breaking": [{"bond": "C–H", "length_Å": 1.559, "PBE0_order": 0.32}, {"bond": "Al–H", "length_Å": 1.824, "PBE0_order": 0.39}], "forming": [{"bond": "H–H", "length_Å": 0.996, "PBE0_order": 0.46}], "atoms_Å": "Al 0.000 0.000 0.000; C 2.031 -2.621 -0.437; H 3.087 -2.828 -0.322; H 1.764 -1.187 -0.986; H 1.480 -3.174 -1.189; C 1.334 -2.026 0.598; O 0.070 -1.732 0.379; C 1.993 -1.376 1.715; H 2.827 -1.870 2.192; C 1.691 -0.096 2.065; C 2.364 0.597 3.197; H 2.870 1.494 2.834; H 3.080 -0.048 3.703; H 1.606 0.926 3.912; O 0.812 0.663 1.422; H -1.254 0.744 -0.575; H 1.318 -0.327 -1.218"}}, "forward_rate_at_300_°C": {"log10_per_s_in_100_Pa_of_N2": {"ωB97M-V": -5.6, "PBE0-D3(BJ)": -4.5, "r²SCAN-D4": -4.0, "ωB97M(2)": -5.8, "CCSD(T)": -5.3}, "in_ωB97M-V": {"at_high_pressure": {"log10_per_s": -5.6, "Arrhenius_energy_kJ_per_mol": 204, "log10_of_the_prefactor_per_s": 13.0}, "log10_of_the_share_of_10_Pa_of_this_reactant_that_this_step_alone_would_split_at_equilibrium": -0.4}}}, {"reaction": "AlH2(acac) → AlH(acac) + H", "how": "a ligand leaves the metal", "products_less_the_molecule": {"enthalpy_at_298_K_kJ_per_mol": {"ωB97M-V": 344.6, "PBE0-D3(BJ)": 330.2, "r²SCAN-D4": 333.6, "ωB97M(2)": 348.0, "CCSD(T)": 338.7}, "agreement": "They agree on its sign, and span 18 kJ/mol, or 5% of ωB97M-V's.", "the_same_in_plane_waves": {"rev-vdW-DF2": 342.9, "r²SCAN+rVV10": 333.0, "optB88-vdW": 342.9, "RPBE": 327.1}, "PBE0-D3(BJ)_entropy_at_298_K_and_1_bar_J_per_mol_K": 109}, "ceiling_on_the_forward_rate_at_300_°C": {"log10_per_s_in_100_Pa_of_N2": {"ωB97M-V": -14.9, "PBE0-D3(BJ)": -13.5, "r²SCAN-D4": -13.9, "ωB97M(2)": -15.2, "CCSD(T)": -14.3}, "in_ωB97M-V": {"at_high_pressure": {"log10_per_s": -14.9, "Arrhenius_energy_kJ_per_mol": 348, "log10_of_the_prefactor_per_s": 16.9}, "log10_of_the_share_of_10_Pa_of_this_reactant_that_this_step_alone_would_split_at_equilibrium": -10.7}}}, {"reaction": "AlH2(acac) → AlH2 + acac", "how": "a ligand leaves the metal", "products_less_the_molecule": {"enthalpy_at_298_K_kJ_per_mol": {"ωB97M-V": 578.6, "PBE0-D3(BJ)": 557.0, "r²SCAN-D4": 561.0, "ωB97M(2)": 574.8, "CCSD(T)": 571.2}, "agreement": "They agree on its sign, and span 22 kJ/mol, or 4% of ωB97M-V's.", "the_same_in_plane_waves": {"rev-vdW-DF2": 550.6, "r²SCAN+rVV10": 565.8, "optB88-vdW": 552.1, "RPBE": 501.9}, "PBE0-D3(BJ)_entropy_at_298_K_and_1_bar_J_per_mol_K": 198}, "ceiling_on_the_forward_rate_at_300_°C": {"log10_per_s_in_100_Pa_of_N2": {"ωB97M-V": -32.5, "PBE0-D3(BJ)": -30.5, "r²SCAN-D4": -30.9, "ωB97M(2)": -32.1, "CCSD(T)": -31.8}, "in_ωB97M-V": {"at_high_pressure": {"log10_per_s": -32.5, "Arrhenius_energy_kJ_per_mol": 576, "log10_of_the_prefactor_per_s": 20.0}, "log10_of_the_share_of_10_Pa_of_this_reactant_that_this_step_alone_would_split_at_equilibrium": -19.2}}}], "these_channels_together": {"conditions": "10 Pa of the vapour in 100 Pa of N2. In ωB97M-V at 300 °C the fastest is AlH2(acac) → AlH(CH3C(O)CHC(CH2)O) + H2, which has the rate of its saddle. It's for single molecules, with no oligomer counted.", "fastest_of_them_at_300_°C": "the same in every method", "log10_of_the_forward_rate_per_s": {"100 °C": {"ωB97M-V": -15.5, "PBE0-D3(BJ)": -13.8, "r²SCAN-D4": -13.1, "ωB97M(2)": -15.9, "CCSD(T)": -15.0}, "200 °C": {"ωB97M-V": -9.5, "PBE0-D3(BJ)": -8.2, "r²SCAN-D4": -7.6, "ωB97M(2)": -9.8, "CCSD(T)": -9.1}, "300 °C": {"ωB97M-V": -5.6, "PBE0-D3(BJ)": -4.5, "r²SCAN-D4": -4.0, "ωB97M(2)": -5.8, "CCSD(T)": -5.3}, "400 °C": {"ωB97M-V": -2.8, "PBE0-D3(BJ)": -1.9, "r²SCAN-D4": -1.5, "ωB97M(2)": -3.0, "CCSD(T)": -2.5}}, "spread_across_methods_in_powers_of_ten": {"100 °C": 2.8, "200 °C": 2.2, "300 °C": 1.8, "400 °C": 1.5}, "°C_at_which_the_forward_rate_reaches_0.01_per_s": {"ωB97M-V": 435, "PBE0-D3(BJ)": 395, "r²SCAN-D4": 375, "ωB97M(2)": 445, "CCSD(T)": 425}, "°C_at_which_AlH2(acac) → AlH(CH3C(O)CHC(CH2)O) + H2_alone_would_split_1%_of_10_Pa_of_its_reactant_at_equilibrium": {"ωB97M-V": 165, "PBE0-D3(BJ)": 200, "r²SCAN-D4": 185, "ωB97M(2)": 160, "CCSD(T)": 110}}, "species": [{"species": "AlH2(acac)", "spin_in_ωB97M-V": "singlet", "in_PBE0-D3(BJ)": {"ligands": [{"ligand": "acac", "count": 1, "distances_Å": {"Al–O": [1.836, 1.836]}, "summed_bond_order": 0.96, "intrinsic_charge_e": -0.39}, {"ligand": "H", "count": 2, "distances_Å": {"Al–H": [1.586]}, "summed_bond_order": 0.89, "intrinsic_charge_e": -0.27}], "centre's_charge_e": {"intrinsic": 0.94, "Bader": 2.38}, "dipole_moment_D": 5.26, "highest_filled_level_eV": -7.0, "orbital_gap_eV": 4.95, "zero_point_energy_kJ_per_mol": 335.6, "entropy_at_298_K_J_per_mol_K": 389, "atoms_Å": "Al 0.000 0.000 0.000; C 2.139 -3.525 -0.194; H 2.878 -3.996 0.449; H 2.565 -3.364 -1.187; H 1.283 -4.191 -0.320; C 1.662 -2.220 0.346; O 0.795 -1.615 -0.363; C 2.162 -1.730 1.553; H 2.896 -2.318 2.081; C 1.757 -0.516 2.111; C 2.331 -0.052 3.407; H 2.804 0.920 3.257; H 3.056 -0.753 3.815; H 1.519 0.095 4.122; O 0.899 0.260 1.580; H -1.540 -0.233 0.303; H 0.485 1.076 -1.060"}}, {"species": "AlH(acac)", "spin_in_ωB97M-V": "doublet", "in_PBE0-D3(BJ)": {"ligands": [{"ligand": "acac", "count": 1, "distances_Å": {"Al–O": [1.703, 1.703]}, "summed_bond_order": 1.46, "intrinsic_charge_e": -1.07}, {"ligand": "H", "count": 1, "distances_Å": {"Al–H": [1.559]}, "summed_bond_order": 0.92, "intrinsic_charge_e": -0.22}], "centre's_charge_e": {"intrinsic": 1.29, "Bader": 2.4}, "atoms_Å": "Al 0.000 0.000 0.000; C 0.483 1.961 3.440; H 1.366 2.165 4.045; H 0.020 2.915 3.168; H -0.245 1.423 4.057; C 0.833 1.179 2.231; O -0.241 0.893 1.430; C 2.118 0.762 1.914; H 2.894 1.041 2.616; C 2.531 0.032 0.810; C 3.933 -0.371 0.551; H 4.595 -0.020 1.342; H 4.021 -1.461 0.481; H 4.286 0.034 -0.404; O 1.651 -0.386 -0.155; H -1.115 -0.404 -1.012"}}, {"species": "H", "spin_in_ωB97M-V": "doublet"}, {"species": "AlH2", "spin_in_ωB97M-V": "doublet", "in_PBE0-D3(BJ)": {"ligands": [{"ligand": "H", "count": 2, "distances_Å": {"Al–H": [1.601]}, "summed_bond_order": 0.94, "intrinsic_charge_e": -0.22}], "centre's_charge_e": {"intrinsic": 0.43, "Bader": 1.45}, "atoms_Å": "Al 0.000 0.000 0.000; H 0.896 1.289 0.314; H -1.083 0.102 -1.176"}}, {"species": "acac", "spin_in_ωB97M-V": "doublet", "in_PBE0-D3(BJ)": {"bond_lengths_Å": {"C–H": [1.08, 1.09], "C–C": [1.46, 1.5], "C–O": [1.22]}, "atoms_Å": "C 0.000 0.000 0.000; H -0.935 0.480 0.280; H 0.037 -1.022 0.381; H 0.848 0.515 0.453; C 0.118 0.008 -1.492; O -0.749 0.499 -2.202; C 1.276 -0.571 -2.166; H 1.235 -0.497 -3.248; C 2.431 -1.211 -1.556; C 3.485 -1.723 -2.500; H 3.055 -2.457 -3.186; H 4.295 -2.178 -1.937; H 3.875 -0.906 -3.112; O 2.542 -1.328 -0.346"}}, {"species": "AlH(CH3C(O)CHC(CH2)O)", "spin_in_ωB97M-V": "singlet", "in_PBE0-D3(BJ)": {"ligands": [{"ligand": "CH3C(O)CHC(CH2)O", "count": 1, "distances_Å": {"Al–O": [1.693, 1.71]}, "summed_bond_order": 1.47, "intrinsic_charge_e": -1.08}, {"ligand": "H", "count": 1, "distances_Å": {"Al–H": [1.558]}, "summed_bond_order": 0.93, "intrinsic_charge_e": -0.21}], "centre's_charge_e": {"intrinsic": 1.29, "Bader": 2.4}, "atoms_Å": "Al 0.000 0.000 0.000; C -1.083 -2.154 -3.085; H -1.387 -2.019 -4.112; H -1.025 -3.154 -2.681; C -0.782 -1.094 -2.327; O -0.400 -1.284 -1.028; C -0.845 0.274 -2.828; H -1.154 0.375 -3.860; C -0.567 1.412 -2.165; C -0.666 2.761 -2.781; H 0.302 3.266 -2.735; H -0.989 2.704 -3.819; H -1.374 3.377 -2.220; O -0.166 1.466 -0.865; H 0.447 -0.113 1.488"}}, {"species": "H2", "spin_in_ωB97M-V": "singlet", "in_PBE0-D3(BJ)": {"bond_lengths_Å": {"H–H": [0.74]}, "atoms_Å": "H 0.000 0.000 0.000; H -0.017 0.678 -0.309"}}], "relaxed_again_in_plane_waves": {"method": "From the same search, relaxed in rev-vdW-DF2 with the spin held, and with vibrations by finite differences. Its entropy is harmonic, at 1 bar, with softer modes raised to 50 cm⁻¹.", "species": [{"species": "AlH2(acac)", "in_rev-vdW-DF2": {"spin": "singlet", "entropy_at_298_K_J_per_mol_K": 402, "wavenumbers_cm⁻¹_(imaginary_as_negative)": "56 86 88 128 154 258 331 340 407 474 500 532 546 592 650 652 680 759 775 937 940 1004 1007 1019 1023 1182 1279 1346 1349 1395 1418 1419 1431 1446 1529 1564 1864 1872 2956 2956 3012 3013 3059 3059 3123"}}]}, "run_times": ["search over shapes, conformers and spins, with the learned potential OrbMol-v2, 6 runs (2 to 17 atoms): 13 to 81 s each on 4 vCPUs (AMD EPYC, Intel Xeon).", "rev-vdW-DF2 relaxations and vibrations in plane waves, in the DFT code (17 atoms): 1,146 s on 8 vCPUs (AMD EPYC).", "single points in four functionals in plane waves, in the DFT code, 9 runs (1 to 17 atoms): 44 to 281 s each on 8 vCPUs (AMD EPYC).", "PBE0-D3(BJ) relaxations and vibrations, in the DFT code, 3 runs (15 to 17 atoms): 88 to 159 s each on 8 vCPUs (AMD EPYC).", "single points in four functionals, with PBE0's charges and bond orders, in the DFT code, 4 runs (15 to 17 atoms): 54 to 84 s each on 8 vCPUs (AMD EPYC).", "survey of the ways to fall apart, with the learned potential OrbMol-v2 (17 atoms): 48 s on 4 vCPUs (Intel Xeon).", "CCSD(T) in a triple-zeta basis, and MP2 in a quadruple-zeta one, in the DFT code, 5 runs (14 to 17 atoms): 112 to 1,467 s each on 16 vCPUs (AMD EPYC).", "PBE0-D3(BJ) relaxations and vibrations, in the DFT code, 4 runs (1 to 14 atoms): 3 to 58 s each on 4 vCPUs (AMD EPYC).", "single points in four functionals, with PBE0's charges and bond orders, in the DFT code, 4 runs (1 to 14 atoms): 4 to 64 s each on 4 vCPUs (AMD EPYC).", "CCSD(T) in a triple-zeta basis, and MP2 in a quadruple-zeta one, in the DFT code, 3 runs (1 to 3 atoms): 2 to 6 s each on 4 vCPUs (AMD EPYC).", "search for a saddle point, with the learned potential OrbMol-v2, 3 runs (17 atoms): 181 to 197 s each on 4 vCPUs (AMD EPYC, Intel Xeon).", "PBE0-D3(BJ) saddle search and vibrations, in the DFT code (17 atoms): 86 s on 8 vCPUs (AMD EPYC)."]}